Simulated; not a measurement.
{"title": "H₂O breaking the Si–O back bond of (*O)₂SiF₂, on α-quartz SiO₂(10-10) with 7.6 vicinal silanols per nm² (after 1 HF)", "sort": "cleavage of a back bond", "process": "chemical etching, by neutral molecules or atoms in a vacuum, with no ions, light or solvent", "equation": "(*O)₂SiF₂ + H₂O(g) → (*O)SiF₂(OH) + *OH", "notation": "A star marks an atom that is bound to the rest of the solid, a dot a dangling bond, and (g) one molecule or atom in the gas.", "surface": "α-quartz SiO₂(10-10) with 7.6 vicinal silanols per nm². On the reacting Si atom, F took the place of OH. The surface had already been through (*O)₃SiF + HF(g) → (*O)₂SiF₂ + *OH. Each earlier step gave the lowest such product that a search found, whatever its barrier.", "molecules": ["H₂O, water"], "series": [{"series": "A molecule breaks one of a surface atom's bonds (the proton's relay: none; the surface: α-quartz SiO₂(10-10) with 7.6 vicinal silanols per nm²; the site: 1; the bond: to *O (a back bond); the atom's end groups: F₂; the atom's bonds to the solid: 2; the earlier steps: 1 × HF)", "what_changes": "the etchant", "here": "H₂O"}, {"series": "A molecule breaks one of a surface atom's bonds (the etchant: H₂O; the proton's relay: none; the atom's end groups: F₂; the atom's bonds to the solid: 2; the earlier steps: 1 × HF; the kind of bond: one to the solid)", "what_changes": "the surface and its site, and where an atom has unlike bonds the one that breaks", "here": "α-quartz SiO₂(10-10) with 7.6 vicinal silanols per nm²; site 1; (*O)₂SiF₂; bond to *O (a back bond)"}, {"series": "A molecule breaks one of a surface atom's bonds (the etchant: H₂O; the proton's relay: none; the surface: α-quartz SiO₂(10-10) with 7.6 vicinal silanols per nm²; the site: 1; the atom's end groups at first: F; the kind of bond: one to the solid; the earlier steps' gas: HF)", "what_changes": "the number of earlier steps on that atom", "here": "1, (*O)₂SiF₂, bond to *O (a back bond)"}], "method": {"slab": "The slab was cut from the bulk crystal, with six planes of Si. Its lowest layers are held at the bulk's places, and their cut bonds are capped with OH. Its top was annealed with the learned potential PET-MAD-S 1.6, and r²SCAN+rVV10 then chose among several forms. For this record DFT relaxed all but the 50 held atoms of the slab's 121 (Si₃₀H₂₀O₆₉F₂), in a periodic cell of 11.12 by 11.80 Å at 85° (1.31 nm²) that is 25 Å high. The cell's sides and the held atoms' places were set beforehand, with our DFT code, another plane-wave PAW code.", "dft": "Plane-wave PAW DFT in VASP 6.6.1, with a cutoff of 500 eV, the Γ point alone, Gaussian smearing of 0.01 eV and a dipole correction. Each gas is one molecule in a box, at the same cutoff. The PAW datasets are VASP's F_GW_new, H_GW, O_GW_new and Si, whose projectors are applied in real space on slabs. Structures were converged on r²SCAN+rVV10's own forces, to 0.03 eV/Å unless a doubt says otherwise, by our optimiser, in which a learned potential only chooses the next point. Each energy is then a single point from a fresh start, with its total moment held at a whole number. Where a closed shell on a slab had orbitals that polarise easily, or a narrow gap, a start with opposed moments was tried too, and a triplet if that won, if the gap was narrow or, in r²SCAN+rVV10, if one atom had filled and empty levels close together. A molecule with a small gap was tried at other total moments. Other methods began from r²SCAN+rVV10's moments, and on a slab kept an open shell's total. The lowest state is given, and that search can miss a lower one. The values in HSE06-D3(BJ), rev-vdW-DF2 and RPBE are such single points on r²SCAN+rVV10's structures, and not those methods' own minima or saddles. RPBE has no dispersion term, so can put a state that dispersion binds, as it does a large adsorbed molecule, far too high. Short launches in RPBE start each run, seed its spins, and print the charges of r²SCAN+rVV10's orbitals, which they then hold still. Their energies and forces, of which VASP can warn, aren't used. HSE06's exact exchange is on VASP's coarser grid (PRECFOCK = Fast), which by an estimate puts about 1% of such cases off by 0.02 to 0.05 eV, or over 10% of a small value.", "search": "Paths were searched with the potential PET-MAD (PET-MAD-S 1.6, learned from r²SCAN without spin), with D3(BJ) added. From 2 choices of reacting atoms it relaxed 179 poses with the bonds half made, tried to climb from 26 of them to saddles, and drove the bonds from 16 other starts, and found 38 paths, repeats included. 5 of the lowest paths were then tried in DFT. The record gives one that runs downhill from the gas if there is one, and otherwise the lowest, preferring those without side reactions. Each saddle has a negative curvature in DFT, and was followed down on both sides. A lower path, or another reaction altogether, may exist. Any barrier between the gas and the path's start wasn't searched for in DFT. Beside those counts, a second search from 40 new starts, with another learned potential, offered DFT two further paths. The lowest product was also sought by a second search, from new starts.", "clusters": "A value “on a cluster” is the slab's in HSE06-D3(BJ), plus the named method's less HSE06-D3(BJ)'s on H6F2O3Si2, which is cut from each structure around the reacting atoms, with H on its 4 cut bonds. A gas is its own cluster. Those runs are PySCF's, all-electron and scalar-relativistic (X2C), with density fitting and no counterpoise correction. The functionals are in x2c-TZVPPall with added diffuse functions, and the VV10 and rVV10 terms are evaluated on densities that were converged without them. CCSD(T) is on restricted Hartree–Fock orbitals in x2c-TZVPPall, with a frozen core, and without the empty natural orbitals that MP2 and HSE06 hardly fill. MP2 adds those orbitals and the step to x2c-QZVPPall with diffuse functions, without extrapolating. Whatever the cluster leaves out, such as most of a molecule's binding by dispersion, stays the hybrid's. As a test of the cut, the change from r²SCAN+rVV10 to HSE06-D3(BJ) in the barrier differs by 0.07 eV between cluster and slab, or 5% of that value. In six steps of deposition, ωB97M-V's values on a cluster lay a mean 0.07 eV (6%) from its values on the whole slab in our DFT code, mostly binding more, and 0.19 eV (25%) for one adsorption.", "zero_point_terms": "They are harmonic, from the vibrations of 9 atoms at and around the reacting bonds, with all the others held. DFT's are from central differences of 0.03 Å, which soften the turning of an X–H, so that a free H₂'s or HF's reads up to about 200i cm⁻¹. "}, "known_errors": ["Where 17 saddles from the same search were set against experiments, mostly for small molecules on silicon and metals, r²SCAN+rVV10's energy from the gas was off by 0.38 eV on average (70% of their mean size), and too low in 16. Against seven measured activation energies of eliminations from silanes, halodisilanes and germanes in the gas, r²SCAN+rVV10 with zero-point terms was off by 0.18 eV on average (8%), and missed our mark on the changes between like reactions (0.28 eV off, or about 100% of their mean size). On those molecules ωB97M-V (7%) and CCSD(T) (5%) met our marks. The highest step of one atom's removal didn't predict the measured activation energies of eight whole etches of Si and SiO₂, and missed our mark. Three of those, all by halogens or their atoms, had a stage for which no path to a stable product was found, and the other five were off by 0.8 eV on average (about 80%). These checks, and any counts of repeated searches, are from calculations in our DFT code, another code. The quickest 26 of 28 steps that were searched afresh in both codes had the same sort of outcome, though in one a search found only a part of the path. Their r²SCAN+rVV10 barriers and other energies differed by a mean 0.018 eV (under 2%), and by at most 0.05 eV but for two reaction energies (0.13 and 0.28 eV), whose searches probably found different products. The other 2 weren't compared.", "In a random 44 steps with a whole barrier, a harder search from another seed moved that by a mean 0.04 eV (3%), and lowered no highest saddle by over 0.05 eV, but in two it found only a barrier 0.3 or 0.5 eV (5 or 48%) higher. Of eight with a partial or stray path, it lowered one by 1.05 eV (75% of those barriers' mean). Of 11 with no barrier, it gave a saddle in one. ", "Energies are electronic ones, extrapolated to no smearing, with no zero-point, thermal or entropy terms and no spin–orbit coupling. They hold for this slab and coverage, and the slab's size wasn't varied for this case.", "A surface that earlier steps prepared may not be in its lowest form. "], "doubts": ["Some of these results are doubtful; see the notes after them."], "reacting_bonds": {"mechanism_searched": "The reacting Si atom gains OH, and the O atom from which it parts gains H.", "site_and_mechanism": "directly", "bonds_to_form": ["Si71–O122", "O77–H123"], "bonds_to_break": ["O122–H123", "Si71–O77"]}, "outcome": "One saddle was found on the path.", "values": [{"quantity": "barrier", "definition": "The energy of the saddle less that of the adsorbed complex. The path itself starts 0.44 eV above the latter, and no barrier between those two was calculated.", "eV": {"r²SCAN+rVV10": 1.31, "CCSD(T) on a cluster": 1.5, "HSE06-D3(BJ)": 1.34, "rev-vdW-DF2": 1.23, "RPBE": 1.37, "ωB97M-V on a cluster": 1.38}, "agreement": "The slab's 3 methods with dispersion span 0.11 eV, or 8% of r²SCAN+rVV10's value.", "zero_point_term_to_add_eV": {"r²SCAN+rVV10": -0.1}}, {"quantity": "saddle's energy from the gas", "definition": "The energy of the saddle less that of the reactants apart. It's negative where the saddle lies below the gas's level.", "eV": {"r²SCAN+rVV10": 0.55, "CCSD(T) on a cluster": 0.83, "HSE06-D3(BJ)": 0.67, "rev-vdW-DF2": 0.53, "RPBE": 1.04, "ωB97M-V on a cluster": 0.71}, "agreement": "The slab's 3 methods with dispersion agree on the sign, and span 0.14 eV, or 25% of r²SCAN+rVV10's value. RPBE, without dispersion, has the same sign as r²SCAN+rVV10.", "zero_point_term_to_add_eV": {"r²SCAN+rVV10": 0.0}}, {"quantity": "reverse barrier", "definition": "The energy of the saddle less that of the path's end.", "eV": {"r²SCAN+rVV10": 1.01, "CCSD(T) on a cluster": 1.16, "HSE06-D3(BJ)": 1.02, "rev-vdW-DF2": 0.99, "RPBE": 1.13, "ωB97M-V on a cluster": 1.1}, "agreement": "The slab's 3 methods with dispersion span 0.03 eV, or 3% of r²SCAN+rVV10's value.", "zero_point_term_to_add_eV": {"r²SCAN+rVV10": -0.1}}, {"quantity": "adsorption energy", "definition": "The energy of the adsorbed complex less that of the reactants apart. It's negative where the gas binds, before it reacts. Only places near the reacting sites were searched.", "eV": {"r²SCAN+rVV10": -0.77, "CCSD(T) on a cluster": -0.67, "HSE06-D3(BJ)": -0.67, "rev-vdW-DF2": -0.7, "RPBE": -0.33, "ωB97M-V on a cluster": -0.67}, "agreement": "The slab's 3 methods with dispersion agree on the sign, and span 0.10 eV, or 13% of r²SCAN+rVV10's value. RPBE, without dispersion, has the same sign as r²SCAN+rVV10.", "zero_point_term_to_add_eV": {"r²SCAN+rVV10": 0.11}}, {"quantity": "reaction energy", "definition": "The energy of the path's end less that of the reactants apart. It's negative where the step releases energy. The product is the minimum in which this path ends, and may not be the lowest.", "eV": {"r²SCAN+rVV10": -0.47, "CCSD(T) on a cluster": -0.33, "HSE06-D3(BJ)": -0.35, "rev-vdW-DF2": -0.46, "RPBE": -0.09, "ωB97M-V on a cluster": -0.39}, "agreement": "The slab's 3 methods with dispersion agree on the sign, and span 0.12 eV, or 26% of r²SCAN+rVV10's value. RPBE, without dispersion, has the same sign as r²SCAN+rVV10.", "zero_point_term_to_add_eV": {"r²SCAN+rVV10": 0.1}}], "rate_constants": {"about": "log₁₀ of rates in s⁻¹ over one saddle at one site, by harmonic transition-state theory. Each takes its method's energies, and r²SCAN+rVV10's quantum vibrations of the atoms that the zero-point terms cover, with those under 50 cm⁻¹ raised to that. The spread is that of the methods with dispersion. It isn't the whole error, since tunnelling, other paths, anharmonic motion and the other atoms' entropy are left out. None is given where a barrier is too low for the theory, or from a molecule that the method binds by under 3kT. They haven't been checked against measurements, and aren't rates of growth or etching.", "tables": [{"of": "From the gas over the saddle. It's for a free site and an ideal gas at 1 Torr, and holds while adsorbed molecules mostly desorb again. None is given where they would mostly fill the site.", "rates": [{"celsius": 25, "log10_per_second": {"r²SCAN+rVV10": null, "CCSD(T) on a cluster": -12.0, "HSE06-D3(BJ)": -9.3, "rev-vdW-DF2": -7.0, "RPBE": -15.6, "ωB97M-V on a cluster": -9.9}}, {"celsius": 250, "log10_per_second": {"r²SCAN+rVV10": -3.6, "CCSD(T) on a cluster": -6.3, "HSE06-D3(BJ)": -4.7, "rev-vdW-DF2": -3.4, "RPBE": -8.3, "ωB97M-V on a cluster": -5.1}, "spread_in_decades": 2.9}, {"celsius": 600, "log10_per_second": {"r²SCAN+rVV10": -1.5, "CCSD(T) on a cluster": -3.1, "HSE06-D3(BJ)": -2.2, "rev-vdW-DF2": -1.4, "RPBE": -4.4, "ωB97M-V on a cluster": -2.4}, "spread_in_decades": 1.7}]}, {"of": "From the adsorbed complex over the saddle. The molecule can desorb instead, so this doesn't rank gases by how readily they react.", "rates": [{"celsius": 25, "log10_per_second": {"r²SCAN+rVV10": -8.4, "CCSD(T) on a cluster": -11.6, "HSE06-D3(BJ)": -8.9, "rev-vdW-DF2": -6.9, "RPBE": -9.3, "ωB97M-V on a cluster": -9.5}, "spread_in_decades": 4.7}, {"celsius": 250, "log10_per_second": {"r²SCAN+rVV10": 0.2, "CCSD(T) on a cluster": -1.6, "HSE06-D3(BJ)": 0.0, "rev-vdW-DF2": 1.1, "RPBE": -0.3, "ωB97M-V on a cluster": -0.4}, "spread_in_decades": 2.7}, {"celsius": 600, "log10_per_second": {"r²SCAN+rVV10": 4.8, "CCSD(T) on a cluster": 3.7, "HSE06-D3(BJ)": 4.6, "rev-vdW-DF2": 5.3, "RPBE": null, "ωB97M-V on a cluster": 4.4}, "spread_in_decades": 1.6}]}, {"of": "Backwards from the path's end over the saddle.", "rates": [{"celsius": 25, "log10_per_second": {"r²SCAN+rVV10": -3.2, "CCSD(T) on a cluster": -5.6, "HSE06-D3(BJ)": -3.3, "rev-vdW-DF2": -2.9, "RPBE": -5.1, "ωB97M-V on a cluster": -4.6}, "spread_in_decades": 2.7}, {"celsius": 250, "log10_per_second": {"r²SCAN+rVV10": 3.5, "CCSD(T) on a cluster": 2.1, "HSE06-D3(BJ)": 3.4, "rev-vdW-DF2": 3.7, "RPBE": 2.4, "ωB97M-V on a cluster": 2.7}, "spread_in_decades": 1.6}, {"celsius": 600, "log10_per_second": {"r²SCAN+rVV10": 7.1, "CCSD(T) on a cluster": 6.2, "HSE06-D3(BJ)": 7.0, "rev-vdW-DF2": 7.2, "RPBE": 6.4, "ωB97M-V on a cluster": 6.6}, "spread_in_decades": 1.0}]}]}, "notes": ["A separate search over sites and conformers found no product of this equation alone that lies more than 0.05 eV below this path's."], "states": {"about": "All of these are r²SCAN+rVV10's, unless a key names another method. An atom's number is its place in the cell, and a bonded neighbour is any atom within about 1.3 times the sum of the covalent radii, which at a saddle can be a mere contact. Energies count from the surface before the step, with any arriving gas far away. An imaginary wavenumber is from DFT's curvature along a direction that the optimiser's model gave, so its size is roughly a lower limit. Stiff vibrations are the harmonic ones above 1300 cm⁻¹, of the atoms around the reacting bonds alone. A slab's gap and edges are those of the whole thin slab at its k-points, surface states and underside included, so they aren't the material's own. Where a molecule has no bound empty level, its LUMO is a state of its box. The dipole is the whole cell's, and is positive where its positive end is on top. Bader's charges are from VASP's smooth valence density, in basins that critic2 found, and in tests lay up to 0.23 e from those of our DFT code (about 6% of Si's, and 10% of H's). ", "in_order": [{"state": "the surface before the step", "is": "a minimum", "lengths_Å": {"Si71–O77": 1.6}, "bonded_neighbours_Å": {"Si71": "F120 1.58, F119 1.58, O77 1.60, O65 1.60", "O77": "Si71 1.60, Si67 1.63"}, "bader_charges_e": {"Si71": 3.27, "O77": -1.62}, "gap_eV": {"r²SCAN+rVV10": 6.2, "HSE06-D3(BJ)": 7.31}, "band_edges_from_the_vacuum_eV": {"r²SCAN+rVV10": {"highest_filled": -8.29, "lowest_empty": -2.08}, "HSE06-D3(BJ)": {"highest_filled": -9.23, "lowest_empty": -1.92}}, "dipole_e_Å": -0.28, "angles_deg": {"Si71–O77–Si67": 130}}, {"state": "the arriving gas", "is": "a molecule of H₂O", "lengths_Å": {"O122–H123": 0.96}, "stiff_vibrations_per_cm": [1629, 3778, 3882], "bonded_neighbours_Å": {"O122": "H123 0.96, H124 0.96", "H123": "O122 0.96"}, "bader_charges_e": {"O122": -1.25, "H123": 0.62}, "homo_lumo_gap_eV": {"r²SCAN+rVV10": 7.19, "HSE06-D3(BJ)": 7.95}}, {"state": "the adsorbed complex", "is": "a minimum off the path, the lowest that was found with the gas whole, which may lie at another site", "energy_eV": -0.77, "lengths_Å": {"O122–H123": 0.97, "O122–H108": 1.69, "H123–O101": 2.11}, "stiff_vibrations_per_cm": [1651, 3662, 3751], "bonded_neighbours_Å": {"O101": "H106 0.96, Si66 1.62", "H108": "O103 1.00", "O122": "H124 0.97, H123 0.97", "H123": "O122 0.97"}, "bader_charges_e": {"O101": -1.48, "H108": 0.7, "O122": -1.3, "H123": 0.67, "sum over the atoms from the gas": 0.02}, "gap_eV": {"r²SCAN+rVV10": 6.18, "HSE06-D3(BJ)": 7.29}, "dipole_e_Å": -0.39}, {"state": "the path's start", "is": "a minimum", "energy_eV": -0.33, "lengths_Å": {"Si71–O122": 1.86, "O77–H123": 2.34, "O122–H123": 1.02, "Si71–O77": 1.7}}, {"state": "the saddle", "is": "a saddle", "energy_eV": 0.55, "lengths_Å": {"Si71–O122": 1.74, "O77–H123": 1.22, "O122–H123": 1.22, "Si71–O77": 1.88}, "angles_deg": {"H123–O122–Si71": 81, "O77–Si71–O122": 74, "O122–H123–O77": 127, "Si71–O77–H123": 75}, "imaginary_wavenumber_per_cm": 1143, "stiff_vibrations_per_cm": [1934, 3264], "bonded_neighbours_Å": {"Si71": "F119 1.60, F120 1.62, O65 1.64, O122 1.74, O77 1.88", "O77": "H123 1.22, Si67 1.62, Si71 1.88", "O122": "H124 0.99, H123 1.22, Si71 1.74", "H123": "O77 1.22, O122 1.22"}, "bader_charges_e": {"Si71": 3.27, "O77": -1.56, "O122": -1.44, "H123": 0.67, "sum over the atoms from the gas": -0.06}, "gap_eV": {"r²SCAN+rVV10": 6.19, "HSE06-D3(BJ)": 7.31}, "dipole_e_Å": -0.39}, {"state": "the path's end", "is": "a minimum", "energy_eV": -0.47, "lengths_Å": {"Si71–O122": 1.61, "O77–H123": 0.98, "O122–H123": 2.54, "Si71–O77": 2.74}, "stiff_vibrations_per_cm": [3375, 3397], "bonded_neighbours_Å": {"Si71": "F120 1.58, F119 1.58, O122 1.61, O65 1.64", "O77": "H123 0.98, Si67 1.61", "O122": "H124 0.98, Si71 1.61", "H123": "O77 0.98"}, "bader_charges_e": {"Si71": 3.26, "O77": -1.52, "O122": -1.49, "H123": 0.7, "sum over the atoms from the gas": -0.09}, "gap_eV": {"r²SCAN+rVV10": 6.18, "HSE06-D3(BJ)": 7.29}, "dipole_e_Å": -0.51}]}, "structures": {"about": "Positions in Å of the reacting groups and the atoms that hold them, with the vacuum along +z. The minima and saddles are r²SCAN+rVV10's. The slab is periodic in its plane, so two bonded atoms may be printed a cell apart.", "the path's start": "O65 2.38 9.08 13.84; Si67 5.17 7.29 13.60; Si71 3.46 9.28 15.06; O77 4.84 8.73 14.23; F119 3.47 7.99 16.07; F120 2.60 10.13 16.16; O122 4.29 10.93 14.80; H123 4.44 10.99 13.80; H124 3.74 11.72 15.05", "the saddle": "O65 2.37 9.07 13.89; Si67 5.18 7.31 13.56; Si71 3.34 9.38 15.19; O77 4.82 8.76 14.20; F119 3.55 8.16 16.22; F120 2.31 10.21 16.11; O122 4.46 10.70 15.11; H123 4.99 9.96 14.31; H124 4.05 11.58 14.90", "the path's end": "O65 2.35 9.20 14.12; Si67 5.30 7.31 13.42; Si71 3.11 9.71 15.48; O77 5.14 8.86 13.85; F119 3.76 8.47 16.20; F120 1.98 10.22 16.47; O122 4.19 10.90 15.32; H123 4.74 9.53 13.25; H124 3.81 11.80 15.21"}, "notes_on_the_results": {"doubts": ["The path's start lies 0.44 eV above the adsorbed complex. No path up to it was converged, so a higher saddle may lie there."]}, "run_times": ["search for the lowest product with the learned potential PET-MAD and D3(BJ), 2 runs (121 to 124 atoms): 578 to 834 s each on 16 vCPUs (AMD EPYC).", "relaxations with the learned potential PET-MAD and D3(BJ) (121 atoms): 605 s on 8 vCPUs (AMD EPYC).", "search for the step's paths with the learned potential PET-MAD and D3(BJ) (124 atoms): 6,688 s on 16 vCPUs (AMD EPYC).", "starts for a second search with the learned potential PET-MAD and D3(BJ) (124 atoms): 497 s on 8 vCPUs (AMD EPYC).", "searches for saddles and their ends with a learned potential, and not DFT (124 atoms): 80 s on one shared H100.", "single points on a second search's paths with the learned potential PET-MAD and D3(BJ) (124 atoms): 91 s on 4 vCPUs (Intel Xeon).", "first guesses at the step's saddles with the learned potential PET-MAD and D3(BJ) (124 atoms): 706 s on 16 vCPUs (AMD EPYC).", "relaxations with a learned potential, and not DFT (124 atoms): 72 s on one shared H100.", "checks of the proposed structures with the learned potential PET-MAD and D3(BJ) (124 atoms): 17 s on 8 vCPUs (Intel Xeon).", "single points of a molecule or a capped cluster in HSE06-D3(BJ), ωB97M-V, r²SCAN+rVV10, in a triple-zeta basis, in PySCF, 5 runs (3 to 13 atoms): 12 to 90 s each on 8 vCPUs (AMD EPYC, Intel Xeon).", "CCSD(T) of a molecule or a capped cluster in a triple-zeta basis, with MP2 in a quadruple-zeta one, in PySCF, 2 runs (3 to 10 atoms): 6 to 121 s each on 8 vCPUs (AMD EPYC).", "CCSD(T) of a molecule or a capped cluster in a triple-zeta basis, with MP2 in a quadruple-zeta one, in PySCF, 3 runs (13 atoms): 172 to 197 s each on 16 vCPUs (Intel Xeon)."]}